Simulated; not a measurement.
{"formula": "CsKMoBr6", "space_group": "P312", "property": "magnetocrystalline anisotropy and orbital moments", "method": {"name": "r²SCAN with spin–orbit coupling, in the projected form, by second variation, and then self-consistently", "program": "dft", "known_error": "Our tests hardly cover such a crystal, and so don't give its error. r²SCAN has no unique form for spins that can tilt. On 60 random magnets with small cells, in the DFT code but with older PAW data and coarser k-meshes, the spin–orbit part in its multicollinear form, which we trust less, differed from the projected form's by a median of 21%, and had the other sign for 6."}, "notes": ["These values belong to the calculated collinear order, which may well not be the real one, and another order would have others.", "In the calculated order, spins are opposed in all of the Mo–Mo pairs at 6.81 Å and in none at 7.86 Å. The real crystal's pattern can be another.", "With 4d and 5d ions we have set three insulators against measurements, whose sizes are uncertain by a factor of two or three. For SrRu₂O₆ and NaOsO₃ r²SCAN gave the measured easy axis, but a smaller size, by up to about five times, or fifteen with canting left out. For (NH₄)₂ReF₆, with rubidium standing in for its ammonium, it gave about twice the size that a powder's susceptibility suggests, and the other sign.", "The anisotropy is for 0 K, and includes the dipolar energy. We haven't tested the orbital moments against measurements.", "The remaining notes are on the crystal's structure and ground state.", "r²SCAN+U+rVV10 can choose the wrong magnetic order, or give one to a crystal that really has none."], "caution": "Some of these results are doubtful; see the notes after them.", "values": {"anisotropy_constant_MJ_per_m3": -2.48, "anisotropy_energy_meV_per_magnetic_atom": -5.6, "easy_plane_at_right_angles_to": "c", "direction_is_clear_of_the_known_error": null, "orbital_moments_μB": {"spins along c": {"Mo": 0.0}, "spins along [1 −1 0]": {"Mo": -0.137}}}, "structure": {"cell": {"a": 7.86, "c": 6.81}, "sites": [["Cs", "1a", 0, 0, 0], ["K", "1d", "1/3", "2/3", 0.5], ["Mo", "1f", "2/3", "1/3", 0.5], ["Br", "6l", 0.4061, 0.0647, 0.7192]], "relaxed_in": "r²SCAN+U+rVV10 (U = 2.7 eV on Mo)", "starting_structure": "a calculated one from the Alexandria database"}, "ground_state": {"method": "r²SCAN+U+rVV10", "program": "dft", "energy_above_hull_meV_per_atom": 123, "magnetic_order": "antiferromagnetic", "kind_of_order_is_decided_in_this_method": false}, "notes_on_the_results": {"notes": ["These values may be far off, even in sign, since it is an insulator whose Mo has 2 of one spin's d orbitals, and none of the other's, over 80% full.", "Spin–orbit coupling is added to the collinear state by second variation, and then self-consistently. In r²SCAN the spin moments within atomic spheres are Mo ±1.51 μB. This calculation leaves out the U, so its moments and gap differ from the ground state's. Without spin–orbit coupling, and on a rough k-mesh, the gap is about 0.4 eV. With the coupling, the narrowest in the self-consistent runs is 0.35 eV.", "The spins come out lying in the plane at right angles to c. Along c they cost 5.64 meV per magnetic atom more, so K = −2.48 MJ/m³.", "In meV per magnetic atom, the energy along [1 −1 0] less that along c is made of −5.65 from spin–orbit coupling in second variation, +0.01 from making it self-consistent and +0.00 from the dipolar fields between the atoms (without a sample's shape). Half the change in each element's spin–orbit energy is Cs +0.01, K +0.00, Mo −3.38, Br −1.72. That splits what two elements cause together equally between them, and would add up to the first part if second order were exact.", "Orbital moments are means over a site's atoms, projected on orthogonalised (Löwdin) atomic orbitals, in second variation, and positive where parallel to the atom's spin.", "The dipolar part is summed over the spin density of the run without spin–orbit coupling. It leaves out each atom's field on itself, taking an atom to be all the points that lie nearest to it. With touching spheres as the atoms, it would be −0.01 meV per magnetic atom, in place of +0.00.", "In its projected form, r²SCAN sees the spin density only along the direction that is being tested, so a tilt of the spins away from that direction has no exchange field.", "The finest k-mesh has 256 points, with a smearing of 0.05 eV. The directions are compared by their free energies at that smearing. The PAW data and the cutoff, of 495 eV, are the defaults of the DFT code.", "The remaining notes are on the crystal's structure and ground state.", "The magnetic order is undecided, since the lowest states are too close to rank with confidence.", "The gap depends on the order: in r²SCAN+U+rVV10 and on the same k-points, another state, with a net moment of 2.0 μB per formula unit, has a gap that is 0.20 eV narrower.", "The gap in r²SCAN+U+rVV10 may be too narrow, but a U on Mo or W can also open a gap in a crystal that is really a metal."]}, "run_times": {"this_property": ["r²SCAN single point, 2 runs (18 atoms, spin-polarised): 6 s (32 k-points) and 7 s (18 k-points) on 16 vCPUs (Intel Xeon).", "NumPy and SciPy, dipolar sum over the spin density: 7 s on 16 vCPUs (Intel Xeon).", "r²SCAN single point with force-theorem magnetic anisotropy, continued from the converged state, 2 runs (18 atoms, 32 k-points, spin-polarised): 22 s and 63 s (256-point k-mesh for the non-self-consistent bands) on 16 vCPUs (Intel Xeon).", "r²SCAN+SOC single point, 2 runs (18 atoms, 256 k-points, non-collinear): 76 s to 3.7 min each on 16 vCPUs (Intel Xeon).", "Together these used 1.8 vCPU-hours."]}}